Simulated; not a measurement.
{"fragment": "RhCl(CO)2", "formula": "RhC2O2Cl", "covered_by": "Zn*, 16 in the cell, or 15.9 a nm²", "face": "Rh(111)", "about": "Part of a network of reactions for the thermal atomic layer deposition of Rh on itself. The slab was cut from the crystal at rev-vdW-DF2's lattice (a = 3.811 Å), and is 6.6 Å thick, with its lowest 50% of atoms held. In rev-vdW-DF2's tests of this slab with Cl, CO and an adatom, a finer k-mesh than the energies' moved an energy of adsorption by up to 0.01 eV (0.6%), a wider cell (where the site was the same) by 0.04 eV (2.1%), and more held layers by 0.06 eV (3.0%), where the percentages are of those energies' mean size. The clean slab has no moment in rev-vdW-DF2, but r²SCAN+rVV10 has a magnetic state that is 3 meV an atom lower, which isn't used.", "method": "Plane-wave PAW DFT in our DFT code. rev-vdW-DF2 made the structures and vibrations, from starts that learned potentials proposed, and r²SCAN+rVV10, optB88-vdW and RPBE are single points on those structures. optB88-vdW is close kin to rev-vdW-DF2, so their agreement shows little. RPBE has no dispersion, so it binds large fragments too weakly, to the slab and to each other. A star marks what is adsorbed. Energies are electronic, with no zero-point energy unless they say so. PET-MAD ran with D3 dispersion. The slab is Rh64, with its lowest 32 atoms held, in a cell of 1.01 nm² by 25 Å, with a dipole correction. Its k-mesh is 2×2 shifted for structures and 3×3 shifted for energies, which are extrapolated from a Gaussian smearing of 0.2 eV. Each energy had a search for lower electronic states. rev-vdW-DF2's also tested for a magnet, and the other methods have spin only where it found one. In a bond or a structure the slab's atoms are marked (s) and the layer's (l), and z is from the slab's highest atom under the layer alone. Atoms count as bonded within 1.22 times the sum of their covalent radii plus 0.1 Å, and hollows of different stacking aren't told apart. Wavenumbers are with the slab held still, so by the reduced mass the stretch of a bond to one of its atoms is too low, by up to about half where that atom is much the lighter. The layer is held still too, so the stretch of a heavy atom's bond to one of its light atoms can be several times too low. The layer serves as the surface. Its atoms stay near their places in the lowest arrangement found in which all touch the slab, and none of the slab's moves by over about 1.8 Å. Each energy is taken against that layer alone. Whatever the equation names is added to the whole layer. Whether such a layer would form, or last at a process's temperature, isn't tested here.", "the_layer_alone_in_rev-vdW-DF2": {"copies_by_their_bonds": {"Zn to 3 Rh": 16}, "contacts_of_bonding_length_between_copies": {"Zn–Zn": 48}}, "known_errors": ["Against 9 binding energies of H, O and small molecules on Ru, Rh and Ir, derived from measurements, the mean absolute error was 0.33 eV (29% of the mean size) in rev-vdW-DF2, 0.49 (43%) in r²SCAN+rVV10, 0.33 (29%) in optB88-vdW and 0.29 (25%) in RPBE. In rev-vdW-DF2, all of them were too strong. RPBE's error is mostly that of NH₃ and two alkanes, which it binds too weakly or not at all. In rev-vdW-DF2, 7 differences between them of over 0.2 eV (0.61 on average) were 25% off, and 100% had the right sign. So rev-vdW-DF2 missed our pass mark (0.2 eV and 25%, with differences under 50% off and 85% right in sign). Trends between faces are barely tested. No measured case had a halogen, a precursor or a large ligand, or was on Mo or a compound.", "In all 26 whole reactions that were checked against tabulated enthalpies (of metal halides, carbonyls and RuO₄), all four methods put the way from the gaseous precursor to the film too far uphill, by a mean 1.6 to 1.9 eV a molecule (47% to 57% of the mean size). Their spread doesn't show this error, and how it's shared among the steps is unknown.", "That check is of clean faces. Among spectators only two values were checked, water's binding among O on Ru and CO's barrier to burning among O on Rh (with 0.44 of a layer, against the measured 0.5), and the mean absolute error was 0.18 eV (20% of the mean size) in rev-vdW-DF2, 0.33 (37%) in r²SCAN+rVV10, 0.18 (21%) in optB88-vdW and 0.27 (30%) in RPBE. These are too few for a pass.", "A lower arrangement may exist. A fragment that is no step's reactant has seldom had such a start.", "Of 161 random states and tops on covered faces, a search twice as long from another seed found one lower by over 0.1 eV for 29 (18%), by 1.12 eV at most, and only a higher one for 25. It found one for 1 of the 2 that had none.", "In 14 random cases with no spin in the narrower cells, VASP's r²SCAN+rVV10 gave the saddles' heights over their two ends within 0.008 eV of this program's on average (1.0% of their mean size), and 0.04 eV at worst."], "search": "The learned potential PET-MAD relaxed 112 starts, and then 96 changes to the lowest. The starts brought the free molecule down onto the layer, and as that could bond its centre to the surface, 72 more were docked. Another learned potential relaxed the lowest again, with more starts. DFT relaxed 6 of the proposed structures.", "reaction": "RhCl(CO)2(g) → RhCl(CO)2*", "its_energy_eV": {"covered": {"rev-vdW-DF2": -2.18, "r²SCAN+rVV10": -2.55, "optB88-vdW": -2.28, "RPBE": -0.96, "range": "1.59 eV, 80% of their mean size (0.37 eV without RPBE)", "signs": "agree"}, "clean": {"rev-vdW-DF2": -3.58, "r²SCAN+rVV10": -4.14, "optB88-vdW": -3.53, "RPBE": -1.92}}, "rise_from_the_clean_face_eV": {"rev-vdW-DF2": 1.4, "r²SCAN+rVV10": 1.59, "optB88-vdW": 1.25, "RPBE": 0.96, "range": "0.63 eV, 48% of their mean size (0.34 eV without RPBE)", "signs": "agree"}, "in_rev-vdW-DF2": {"bonded": "Rh to 3 Zn; Cl to 1 Zn", "bonded_on_the_clean_face": "Rh to 3 Rh; C to 1 Rh (×2); Cl to 2 Rh", "bonds_to_the_slab_Å": {"Rh1–Zn(l)": [2.54, 2.54, 2.54], "Cl6–Zn(l)": [2.33]}, "own_bonds_Å": {"Rh1–C2": 1.9, "C2–O3": 1.16, "Rh1–C4": 1.9, "C4–O5": 1.16, "Rh1–Cl6": 2.62}, "bader_charge_e": -0.8, "bader_charges_e": {"Rh1": 0.12, "C2": 0.93, "O3": -1.12, "C4": 0.93, "O5": -1.12, "Cl6": -0.54}, "work_function_eV": {"the_layer_alone": 4.66, "with_it": 5.44}, "wavenumbers_cm-1": "24 41 47 52 66 79 86 144 162 213 329 346 397 430 439 453 1953 1994", "structure_Å": "Rh1 0.00 0.00 4.11; C2 -1.48 0.69 5.07; O3 -2.32 1.18 5.69; C4 1.50 0.65 5.06; O5 2.37 1.12 5.67; Cl6 -0.04 -2.59 4.48; Zn(l) 0.01 1.71 2.23; Zn(l) -1.45 -0.63 2.12; Zn(l) 1.46 -0.63 2.12; Zn(l) 0.01 -2.99 2.20"}, "doubts": ["Some of these results are doubtful; see the notes after them."], "notes_on_the_results": {"doubts": ["On PET-MAD 38 of 112 starts of RhCl(CO)2* broke up, so it may split as it lands. Its state is only the lowest that stayed whole."]}, "run_times": ["a search for a fragment's layers with the learned potential PET-MAD (84 atoms): 1,088 s on 16 vCPUs (AMD EPYC).", "anneals by molecular dynamics, and relaxations with a learned potential, and not DFT (80 atoms): 96 s on one shared H100.", "relaxations with a learned potential, and not DFT, 2 runs (80 to 86 atoms): 1 to 38 s each on one shared H100.", "rev-vdW-DF2 relaxation of a slab in our DFT code, 8 runs (80 to 86 atoms): 43 to 939 s each on 16 vCPUs (AMD EPYC, Intel Xeon).", "rev-vdW-DF2 single point on a slab in our DFT code, with a search for lower electronic states, 4 runs (80 to 86 atoms): 45 to 1,047 s each on 16 vCPUs (AMD EPYC, Intel Xeon).", "a search for a fragment's poses with the learned potential PET-MAD (86 atoms): 1,614 s on 16 vCPUs (Intel Xeon).", "r²SCAN+rVV10 single point on a slab in our DFT code, with a search for lower electronic states, 2 runs (80 to 86 atoms): 224 to 309 s each on 16 vCPUs (AMD EPYC, Intel Xeon).", "optB88-vdW single point on a slab in our DFT code, with a search for lower electronic states, 2 runs (80 to 86 atoms): 72 to 160 s each on 16 vCPUs (AMD EPYC, Intel Xeon).", "RPBE single point on a slab in our DFT code, with a search for lower electronic states, 2 runs (80 to 86 atoms): 35 to 105 s each on 16 vCPUs (AMD EPYC, Intel Xeon).", "rev-vdW-DF2 force constants of an adsorbate by finite differences in our DFT code (86 atoms): 593 s on 16 vCPUs (AMD EPYC)."]}